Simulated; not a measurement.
{"formula": "Ba(OH)2", "space_group": "P2_1/c", "property": "orbital make-up of the electronic states", "method": {"name": "r²SCAN, with Löwdin's projections of the states", "program": "our DFT code", "known_error": "In our tests on 61 crystals, our DFT code and VASP agreed within 0.05 eV on a centre and 1 point on a share nine times in ten, but another choice of orbitals often changes a share by 10 to 60% of itself, and typically moves a centre by 0.1 eV, or by 0.3 for an early metal's d and 0.7 for a metal's p."}, "notes": ["Our DFT code projects the states on free atoms' orbitals, made orthogonal by Löwdin's method, and our own script averages over energy, so counts and shares are approximate.", "A shell's centre is the mean energy of the middle 80% of its filled states, over all its element's atoms, and its marks are the means around their 10% and 90% points. Its count includes its share of the bonds, so a formally empty shell has one too.", "What a shell has below the lowest energy that is counted, as in the 2s bands of N, O and F, is left out, so its count can be short.", "Energies are from the valence-band top, and states are counted down to −12 eV, or −17 for Ba 5p. A shell may have gaps between its marks, so its centre is a mean and needn't be a level. Weight in a distant band can pull a mark far out, and the centre too.", "The shares of the highest filled and the lowest empty state are means over any states that are degenerate with them. Those within 0.3 eV can differ, since a flatter band nearby can outweigh that state.", "The empty d shell of Ba is projected on for the shares, and not for the counts.", "The d shell of Ba is wide enough to take in part of the neighbours' states, so its weight in the filled states can be too high.", "These states are calculated without spin–orbit coupling, which would split Ba 5p.", "The remaining notes are on the crystal's structure and ground state.", "The gap in r²SCAN is typically 20 to 30% too narrow, by our tests."], "caution": "Some of these results are doubtful; see the notes after them.", "structure": {"cell": {"a": 6.774, "b": 7.875, "c": 11.023, "beta": 122.29}, "sites": [["Ba", "4e", 0.0362, 0.0508, 0.3186], ["Ba", "4e", 0.3551, 0.643, 0.6041], ["O", "4e", 0.1131, 0.1567, 0.105], ["O", "4e", 0.2654, 0.1378, 0.9148], ["O", "4e", 0.2963, 0.5078, 0.1199], ["O", "4e", 0.3101, 0.7017, 0.8394], ["H", "4e", 0.1825, 0.231, 0.6213], ["H", "4e", 0.1979, 0.1485, 0.9741], ["H", "4e", 0.4275, 0.0364, 0.6169], ["H", "4e", 0.457, 0.7408, 0.403]], "relaxed_in": "r²SCAN", "starting_structure": "a measured one, of the deuterated compound, from the Crystallography Open Database"}, "values": {"filled_shells": {"Ba 5p": {"electrons_per_atom": 5.9, "centre_eV": -10.05, "lower_mark_eV": -10.3, "upper_mark_eV": -9.0}, "O 2p": {"electrons_per_atom": 5.2, "centre_eV": -1.54, "lower_mark_eV": -4.5, "upper_mark_eV": -0.2}, "H 1s": {"electrons_per_atom": 0.3, "centre_eV": -4.35, "lower_mark_eV": -5.5, "upper_mark_eV": -3.8}}, "shares_within_0.3_eV_of_the_valence_band_top_percent": {"O 2p": 94, "Ba 5d": 2, "the rest": 4}, "shares_within_0.3_eV_of_the_conduction_band_bottom_percent": {"Ba 5d": 9, "H 1s": 7, "O 2p": 5, "the rest": 79}, "shares_of_the_highest_filled_state_percent": {"O 2p": 96, "Ba 5d": 1, "the rest": 3}, "shares_of_the_lowest_empty_state_percent": {"H 1s": 7, "Ba 5d": 6, "O 2p": 3, "the rest": 84}}, "ground_state": {"method": "r²SCAN", "program": "our DFT code", "energy_above_hull_meV_per_atom": 0, "magnetic_order": "none"}, "notes_on_the_results": {"notes": ["The highest energy at which Ba 5p holds most of the states is −9.72 eV, and the next band begins 4.90 eV above that.", "The rest of the states lies in shells that aren't named, such as most elements' outer s, or in no orbital, as between the atoms. At the conduction-band bottom it is so large that the named shells are a poor description. Most metals' empty p shells aren't projected on, so their neighbours' counts and shares take in part of that weight."]}, "run_times": {"this_property": ["Our DFT code, r²SCAN single point with density of states, 2 runs (40 atoms, 48 k-points, 378-point k-mesh for the density of states): 69 to 76 s each on 16 vCPUs (AMD EPYC).", "Of these, the runs added for the analysis of the shells (methods run: r²SCAN) used 20 vCPU-minutes.", "Of these, the runs added for the analysis of the band edges (methods run: r²SCAN) used 18 vCPU-minutes.", "A calculation may also rest on runs that weren't added for it."]}}